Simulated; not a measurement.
{"formula": "Ba3TeO6", "space_group": "R-3", "property": "elastic stiffness", "method": {"name": "r²SCAN, from the stresses under strains of about 1% with the atoms relaxed, at 0 K", "program": "dft", "known_error": "In our tests of r²SCAN on semiconductors and insulators without moments, the bulk modulus was typically 6% from the measured one (167 crystals), and the shear modulus 4%, mostly too high (57)."}, "notes": ["The constants are the independent ones, in Voigt's notation, with x along a and y in the plane of a and b.", "The first three moduli are a polycrystal's, as Hill's means of Reuss's and Voigt's bounds, and they give the sound speeds and the Debye temperature. The hydrostatic bulk modulus is a single crystal's, in the limit of zero pressure. The minimum conductivity is Cahill's estimate of what vibrations alone would carry in the same solid fully disordered, at high temperature, and isn't the crystal's.", "An elastically stable crystal can still have unstable vibrations.", "The values leave out spin–orbit coupling.", "The remaining notes are on the crystal's structure and ground state.", "The gap in r²SCAN is typically 20 to 30% too narrow, by our tests."], "caution": "The crystal's structure or ground state is in some doubt; see the notes after the results.", "structure": {"cell": {"a": 10.361, "c": 12.096}, "sites": [["Ba", "18f", 0.0352, 0.2686, 0.211], ["Te", "3a", 0, 0, 0], ["Te", "3b", 0, 0, 0.5], ["O", "18f", 0.0237, 0.1635, 0.9062], ["O", "18f", 0.0223, 0.1671, 0.4102]], "relaxed_in": "r²SCAN", "starting_structure": "a calculated one from the Alexandria database"}, "values": {"bulk_modulus_GPa": 82.9, "shear_modulus_GPa": 21.6, "young_modulus_GPa": 59.6, "poisson_ratio": 0.38, "elastically_stable": true, "elastic_constants_GPa": {"C11": 122, "C12": 63.6, "C13": 67.5, "C33": 107, "C44": 17.1, "C14": -0.8, "C15": 5.5}, "density_g_per_cm3": 5.63, "hydrostatic_bulk_modulus_GPa": 82.9, "bulk_modulus_bounds_GPa": [82.9, 83.0], "shear_modulus_bounds_GPa": [20.4, 22.7], "universal_anisotropy_index": 0.57, "bulk_over_shear_modulus": 3.84, "young_moduli_along_x_y_z_GPa": [70.4, 70.4, 57.6], "linear_compressibilities_along_x_y_z_per_TPa": [3.68, 3.68, 4.71], "longitudinal_sound_speed_km_per_s": 4.45, "transverse_sound_speed_km_per_s": 1.96, "mean_sound_speed_km_per_s": 2.21, "debye_temperature_K": 248, "minimum_lattice_thermal_conductivity_W_per_m_K": 0.66}, "ground_state": {"method": "r²SCAN", "program": "dft", "energy_above_hull_meV_per_atom": 82, "magnetic_order": "none"}, "notes_on_the_results": {"notes": ["The remaining notes are on the crystal's structure and ground state.", "The crystal lies 82 meV per atom above another structure of this formula, one built by analogy with a form of Sr₃TeO₆, in space group P-1."]}, "run_times": {"this_property": ["r²SCAN relaxation in a fixed cell for the elastic constants, 5 runs (20 atoms, 54 k-points): from 10 s (3 steps) to 43 s (5 steps) on 16 vCPUs (Intel Xeon), summing to 2.1 min."]}}